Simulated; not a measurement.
{"material": "amorphous SiO₂/largely crystalline HfO₂ with an oxide layer of 50% Ca and 50% Pb", "family": "dipole layers between amorphous silica and largely crystalline hafnia", "design": {"dopant": "Ca", "codopant": "Pb", "share": 50}, "added_cations_1e14_per_cm2": {"Ca": 3.63, "Pb": 3.63}, "method": "Learned potentials made this structure. NEP89 quenched the two films, and PET-MAD relaxed them, and then, with every mass set to 25 u, melted the middle of the stack at 5000 K, held it at 3200 K for 4.5 ps, cooled it to 1400 K in 9 ps and then to 100 K, and relaxed it. r²SCAN at 500 eV (PAW, Γ point, dipole correction) then relaxed it for up to 12 steps, towards 0.12 eV/Å. Atoms tagged 0 stayed where the potentials put them, and those tagged 2 moved as one body. The undoped stacks' and crystalline oxides' values were calculated beforehand in the DFT code, with the same PAW files. A threshold shift is the vacuum step of a blank, which is the same stack with a layer of HfO₂, less this stack's.", "check_against_measurements": "This method missed its check: for six elements, differences between mean shifts were 0.32 V off, where 0.25 was allowed and predicting no change gives 0.44. That supports a large change's direction, and not its size. The other quantities are unchecked. No measured shift was compared for Ca. No measured shift was compared for Pb.", "limits": "There is no silicon channel, gate metal or fixed charge, and the layer was put at the interface by hand. The potentials have no explicit long-range electrostatics. PET-MAD's energies favour large dipoles more than r²SCAN's do, so it probably exaggerates differences between layers. The slab's free faces can set its gap. The melt's height is fixed by an assumed volume for each oxide, which the added thickness mostly repeats.", "note": "This is one small glass. Its step scatters from glass to glass by 0.6 to 1.2 V, depending on the layer, so only the mean of many is a prediction. A state's shares are as the DFT code divides it among the atoms, and another division would give other shares.", "zero_of_the_shifts": "The blank only adds HfO₂ to HfO₂, which should shift nothing, yet its vacuum step lies 0.26 ± 0.05 V from that of the stack with no layer, for an unknown cause. So the zero of these shifts is unsure by about that much, and those from the blank were mostly more negative than the measured ones.", "threshold_shift_of_all_cells_V": {"mean": -0.841, "standard_error": 0.073, "cells": 128, "mean_from_the_stack_with_no_layer": -0.576}, "r2SCAN": {"vacuum_step_hafnia_less_silica_eV": -1.874, "slab_gap_eV": 2.496, "highest_filled_state_shares": {"O": 0.95, "Si": 0.05, "Hf": 0.0, "Ca": 0.0, "Pb": 0.0}, "lowest_empty_state_shares": {"O": 0.43, "Si": 0.02, "Hf": 0.03, "Ca": 0.02, "Pb": 0.51}, "threshold_shift_V": 0.248, "largest_force_left_eV_per_angstrom": 0.646, "dopants": {"Ca": {"effective_coordination_number": 4.98, "oxygen_bond_angstrom": 2.319, "share_of_its_oxygens_on_Si": 0.6, "share_of_its_oxygens_on_Hf": 0.67}, "Pb": {"effective_coordination_number": 3.11, "oxygen_bond_angstrom": 2.292, "share_of_its_oxygens_on_Si": 0.8, "share_of_its_oxygens_on_Hf": 0.2}}, "Si_O_Si_bridges": 41, "oxygens_on_one_Si": 15, "O_O_bonds": 0}, "structure_from_the_learned_potentials": {"cell_angstrom": [10.5, 10.5, 29.0], "elements": "O Si O O O O O O O O O O O Si Si Si O O Si Si O O O O Si Si O Si Si O Si O Si O O O O Si O Si Si O O O Si O O O O O Si O O O O O O O Si O Si O Si O O Si Si Si Si O O O O Hf O O O Hf O O O Hf O O Hf O O Hf Hf O O Hf O O O O Hf O O O O Hf Hf O Hf O Hf Hf O Hf O O O Hf O O Hf O O Hf O O O Hf Hf O Hf O O O O Hf Hf O O Hf O O O O O Hf O O O O O Ca Pb Pb O Pb Ca Pb Ca O Ca O O O", "tags": "1001100011101111001100100000111001101100011111010110100111100001110011001211212221112211222111111221212222212112122211212211211122122112211122211111111111111111", "positions_angstrom": [[5.965, 0.894, 14.072], [8.002, 7.991, 5.983], [7.133, 3.147, 7.354], [7.942, 6.88, 9.868], [0.305, 3.156, 10.411], [8.863, 3.274, 5.446], [6.727, 7.056, 5.596], [1.797, 2.548, 8.433], [5.814, 9.084, 15.417], [2.611, 4.358, 15.171], [0.417, 1.788, 12.74], [3.029, 1.208, 6.519], [9.281, 10.098, 12.051], [6.079, 3.499, 10.317], [10.48, 9.208, 16.385], [9.168, 5.33, 13.374], [7.755, 9.486, 5.321], [6.931, 1.698, 5.097], [4.17, 6.31, 11.871], [2.496, 8.596, 11.068], [6.109, 5.636, 7.729], [7.339, 0.576, 7.457], [7.04, 4.656, 10.896], [2.779, 5.827, 8.334], [5.842, 5.8, 6.142], [6.678, 1.872, 8.224], [9.803, 2.257, 7.902], [6.895, 0.259, 5.899], [3.902, 8.658, 9.191], [10.433, 6.269, 13.636], [7.225, 6.233, 11.176], [10.271, 7.116, 8.114], [10.006, 3.238, 6.583], [1.08, 9.231, 11.548], [3.072, 7.529, 12.176], [5.298, 10.439, 5.901], [3.803, 5.613, 10.521], [2.901, 4.047, 13.621], [10.113, 4.796, 7.029], [2.876, 5.554, 6.735], [8.895, 7.682, 8.772], [6.986, 2.245, 9.748], [8.703, 0.128, 18.794], [3.848, 9.52, 10.697], [5.783, 0.207, 15.516], [1.062, 8.464, 15.438], [8.03, 8.326, 7.568], [1.679, 4.085, 12.536], [1.516, 6.285, 6.15], [4.39, 0.513, 16.344], [10.219, 9.912, 10.739], [4.183, 9.732, 8.066], [5.354, 2.792, 11.59], [0.881, 2.665, 5.934], [4.234, 6.1, 6.011], [9.522, 8.865, 9.748], [9.518, 4.039, 12.45], [2.351, 8.159, 9.503], [0.356, 3.225, 12.044], [3.01, 3.944, 6.541], [10.464, 6.344, 6.69], [6.355, 4.455, 5.327], [4.367, 0.51, 7.104], [8.178, 6.359, 12.5], [0.265, 0.657, 9.834], [4.472, 5.693, 8.947], [2.219, 2.569, 6.853], [7.271, 3.165, 5.741], [0.37, 2.141, 9.148], [4.846, 7.374, 9.073], [9.401, 7.14, 5.684], [5.075, 1.674, 8.007], [8.448, 4.712, 14.68], [9.169, 10.11, 23.475], [5.661, 8.252, 18.128], [2.012, 7.702, 18.164], [5.668, 8.646, 22.082], [8.797, 4.594, 20.201], [2.168, 0.869, 21.895], [2.169, 3.394, 22.083], [7.419, 0.903, 23.851], [5.714, 7.066, 19.606], [5.789, 1.6, 18.871], [0.455, 2.372, 20.295], [7.418, 7.528, 22.372], [3.917, 6.154, 23.843], [8.969, 5.78, 18.605], [1.95, 3.624, 19.818], [2.169, 10.111, 23.476], [3.92, 8.962, 23.903], [9.167, 0.864, 21.892], [3.956, 1.402, 18.102], [3.899, 7.699, 20.306], [10.463, 5.69, 16.596], [3.25, 10.153, 18.782], [6.913, 5.262, 20.006], [3.639, 4.951, 17.011], [3.919, 0.904, 23.846], [2.169, 8.644, 22.084], [3.943, 5.271, 13.123], [5.669, 6.12, 21.89], [2.22, 8.811, 19.779], [3.918, 2.279, 22.376], [9.168, 3.389, 22.087], [5.669, 4.863, 23.472], [7.416, 3.714, 23.902], [3.917, 7.53, 22.373], [7.682, 1.747, 18.086], [7.418, 8.962, 23.898], [0.487, 6.313, 18.441], [2.1, 4.962, 18.226], [0.42, 3.711, 23.902], [7.039, 0.672, 16.486], [5.67, 10.112, 23.475], [9.17, 8.641, 22.084], [0.416, 6.152, 23.852], [9.32, 8.996, 19.804], [7.149, 3.736, 17.584], [9.172, 6.113, 21.891], [0.282, 1.205, 18.557], [2.163, 6.118, 21.893], [3.919, 3.713, 23.901], [4.532, 3.246, 17.323], [8.489, 5.085, 16.702], [0.418, 7.524, 22.377], [9.228, 9.474, 15.326], [5.762, 3.733, 19.256], [7.583, 7.945, 20.199], [0.419, 8.96, 23.903], [7.418, 6.155, 23.843], [4.837, 5.485, 18.601], [2.168, 4.862, 23.475], [7.417, 2.276, 22.377], [0.356, 4.92, 19.998], [0.566, 10.104, 19.843], [0.419, 2.276, 22.376], [5.668, 3.396, 22.081], [3.951, 6.617, 15.96], [9.819, 8.367, 17.742], [0.338, 7.626, 20.223], [5.671, 0.87, 21.894], [9.169, 4.861, 23.475], [0.416, 0.901, 23.847], [2.051, 2.215, 18.302], [9.514, 2.549, 17.793], [5.757, 6.8, 11.742], [3.616, 2.607, 13.493], [1.52, 6.368, 15.138], [9.056, 1.055, 13.792], [3.419, 1.742, 11.378], [0.596, 0.088, 16.936], [5.892, 6.913, 14.743], [10.145, 8.431, 13.483], [5.85, 3.03, 13.827], [7.515, 8.806, 17.014], [7.378, 6.627, 16.373], [3.797, 8.712, 16.917], [3.911, 3.011, 20.101], [7.661, 2.838, 20.079], [5.017, 4.072, 9.253]]}, "structure_after_r2SCAN": {"cell_angstrom": [10.5, 10.5, 29.0], "elements": "O Si O O O O O O O O O O O Si Si Si O O Si Si O O O O Si Si O Si Si O Si O Si O O O O Si O Si Si O O O Si O O O O O Si O O O O O O O Si O Si O Si O O Si Si Si Si O O O O Hf O O O Hf O O O Hf O O Hf O O Hf Hf O O Hf O O O O Hf O O O O Hf Hf O Hf O Hf Hf O Hf O O O Hf O O Hf O O Hf O O O Hf Hf O Hf O O O O Hf Hf O O Hf O O O O O Hf O O O O O Ca Pb Pb O Pb Ca Pb Ca O Ca O O O", "tags": "1001100011101111001100100000111001101100011111010110100111100001110011001211212221112211222111111221212222212112122211212211211122122112211122211111111111111111", "positions_angstrom": [[5.824, 1.446, 13.823], [8.002, 7.991, 5.983], [7.133, 3.147, 7.354], [7.951, 6.841, 9.812], [0.366, 3.219, 10.374], [8.863, 3.274, 5.446], [6.727, 7.056, 5.596], [1.797, 2.548, 8.433], [5.912, 9.803, 15.268], [2.506, 5.107, 15.086], [0.543, 2.092, 12.793], [3.029, 1.208, 6.519], [9.262, 10.297, 11.979], [5.948, 3.536, 10.322], [10.551, 10.036, 16.17], [9.323, 5.613, 13.222], [7.755, 9.486, 5.321], [6.931, 1.698, 5.097], [4.215, 6.479, 11.823], [2.456, 8.659, 11.04], [6.109, 5.636, 7.729], [7.339, 0.576, 7.457], [6.919, 4.713, 10.933], [2.779, 5.827, 8.334], [5.842, 5.8, 6.142], [6.678, 1.872, 8.224], [9.803, 2.257, 7.902], [6.895, 0.259, 5.899], [3.887, 8.659, 9.178], [10.471, 6.705, 13.401], [7.199, 6.292, 11.122], [10.271, 7.116, 8.114], [10.006, 3.238, 6.583], [1.055, 9.302, 11.522], [3.037, 7.615, 12.196], [5.298, 10.439, 5.901], [3.825, 5.71, 10.532], [2.937, 4.444, 13.68], [10.113, 4.796, 7.029], [2.876, 5.554, 6.735], [8.895, 7.682, 8.772], [6.881, 2.285, 9.773], [8.777, 1.025, 18.494], [3.871, 9.479, 10.682], [5.802, 0.912, 15.335], [0.973, 9.161, 15.182], [8.03, 8.326, 7.568], [1.848, 4.334, 12.476], [1.516, 6.285, 6.15], [4.429, 1.227, 16.158], [10.212, 9.956, 10.707], [4.183, 9.732, 8.066], [5.241, 2.967, 11.67], [0.881, 2.665, 5.934], [4.234, 6.1, 6.011], [9.486, 8.866, 9.775], [9.726, 4.364, 12.284], [2.323, 8.18, 9.489], [0.542, 3.467, 11.967], [3.01, 3.944, 6.541], [10.464, 6.344, 6.69], [6.355, 4.455, 5.327], [4.367, 0.51, 7.104], [8.124, 6.477, 12.456], [0.25, 0.689, 9.806], [4.443, 5.718, 8.93], [2.219, 2.569, 6.853], [7.271, 3.165, 5.741], [0.391, 2.168, 9.14], [4.834, 7.386, 9.006], [9.401, 7.14, 5.684], [5.075, 1.674, 8.007], [8.715, 4.965, 14.569], [9.231, 11.016, 23.203], [5.78, 8.966, 17.846], [2.08, 8.625, 17.931], [5.731, 9.552, 21.809], [8.896, 5.469, 19.927], [2.231, 1.775, 21.623], [2.232, 4.3, 21.811], [7.482, 1.809, 23.578], [5.785, 7.879, 19.395], [5.876, 2.475, 18.572], [0.483, 3.279, 20.007], [7.48, 8.434, 22.099], [3.98, 7.06, 23.57], [9.049, 6.627, 18.302], [2.009, 4.511, 19.566], [2.232, 11.017, 23.204], [3.982, 9.868, 23.63], [9.229, 1.77, 21.62], [4.014, 2.283, 17.862], [3.97, 8.591, 20.035], [10.634, 6.54, 16.322], [3.353, 11.046, 18.598], [7.008, 6.132, 19.76], [3.675, 5.765, 16.776], [3.982, 1.81, 23.574], [2.232, 9.55, 21.812], [4.136, 5.51, 13.138], [5.732, 7.026, 21.618], [2.279, 9.721, 19.549], [3.981, 3.185, 22.103], [9.231, 4.295, 21.814], [5.732, 5.769, 23.199], [7.478, 4.62, 23.629], [3.98, 8.436, 22.101], [7.737, 2.612, 17.756], [7.48, 9.868, 23.626], [0.572, 7.215, 18.162], [2.202, 5.879, 18.05], [0.483, 4.617, 23.629], [7.064, 1.55, 16.143], [5.732, 11.018, 23.203], [9.233, 9.547, 21.811], [0.479, 7.058, 23.579], [9.388, 9.917, 19.571], [7.21, 4.612, 17.328], [9.235, 7.019, 21.618], [0.347, 2.1, 18.256], [2.226, 7.024, 21.62], [3.982, 4.619, 23.629], [4.601, 4.074, 16.991], [8.72, 5.812, 16.423], [0.481, 8.43, 22.104], [9.223, 10.321, 15.208], [5.867, 4.593, 18.998], [7.652, 8.832, 19.931], [0.482, 9.866, 23.63], [7.481, 7.061, 23.57], [4.903, 6.313, 18.368], [2.231, 5.768, 23.202], [7.48, 3.182, 22.104], [0.427, 5.826, 19.747], [0.627, 11.02, 19.564], [0.482, 3.182, 22.103], [5.731, 4.302, 21.808], [4.008, 7.404, 15.686], [9.902, 9.213, 17.536], [0.396, 8.541, 19.972], [5.734, 1.776, 21.622], [9.232, 5.767, 23.203], [0.479, 1.807, 23.574], [2.106, 3.111, 18.03], [9.571, 3.454, 17.462], [5.78, 6.996, 11.639], [3.732, 3.079, 13.931], [1.726, 7.183, 14.644], [9.035, 1.548, 13.471], [3.884, 1.414, 12.447], [0.729, 0.896, 16.692], [5.933, 7.699, 14.444], [9.648, 8.741, 13.594], [5.983, 3.704, 13.704], [7.635, 9.474, 16.793], [7.763, 7.406, 15.746], [3.89, 9.48, 16.768], [3.975, 3.845, 19.811], [7.75, 3.709, 19.801], [4.948, 4.118, 9.224]]}, "run_times": ["melt and quench of 2 cells with the learned potential PET-MAD, 64 runs (160 atoms): 2,418 to 5,605 s each on 4 vCPUs (AMD EPYC, Intel Xeon).", "r²SCAN relaxation, 128 runs (160 atoms): 101 to 1,026 s each on 16 vCPUs (AMD EPYC, Intel Xeon).", "HSE06 single point, 4 runs (160 atoms): 413 to 654 s each on 16 vCPUs (AMD EPYC)."]}